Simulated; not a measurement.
{"formula": "Hf7ZrO16", "space_group": "P-1", "property": "point defect", "of": {"defect": "Fe on Hf's site", "site": ["Hf", "2i", 0.3327, 0.59, 0.4655]}, "method": {"name": "r²SCAN supercell at one k-point, searched from several starting structures in PBEsol, relaxed in VASP, given its energies by single points in our DFT code, corrected for its size, and set against HSE06's band edges", "program": "VASP 6.6.1 for the supercells' structures, with our DFT code for their energies, our DFT code for the band edges and the permittivity, and pydefect 0.10.1 for the correction", "known_error": "Twenty-nine levels of Ti to Cu, nearly all in tetrahedral semiconductors, were 0.2 eV from measured ones on average, but both in gaps of over 3.5 eV were 0.8 too high; formation energies were 0.5 eV off for Schottky and Frenkel pairs, nearly all in halides, and a like calculation of neutral oxygen vacancies was 0.8 eV off. All those tests but the oxygen vacancies' had VASP's energies for the supercells, and not our DFT code's. The cells weren't relaxed again in our DFT code, which would usually change the energies only slightly. A capture's relaxation and emission peak are more sensitive to that."}, "notes": ["The remaining notes are on the crystal's structure and ground state.", "The gap in r²SCAN is typically 20 to 30% too narrow, by our tests."], "caution": "Some of these results are doubtful; see the notes after them.", "structure": {"cell": {"a": 8.501, "b": 8.502, "c": 9.49, "alpha": 110.88, "beta": 108.04, "gamma": 104.81}, "sites": [["Hf", "2i", 0.1248, 0.1172, 0.284], ["Hf", "2i", 0.1249, 0.6171, 0.784], ["Hf", "2i", 0.1667, 0.4087, 0.0337], ["Hf", "2i", 0.166, 0.9085, 0.5341], ["Hf", "2i", 0.3331, 0.091, 0.9659], ["Hf", "2i", 0.3327, 0.59, 0.4655], ["Hf", "2i", 0.375, 0.3833, 0.7161], ["Zr", "2i", 0.3758, 0.8832, 0.2169], ["O", "2i", 0.0886, 0.1317, 0.887], ["O", "2i", 0.0887, 0.6315, 0.387], ["O", "2i", 0.1094, 0.6458, 0.0139], ["O", "2i", 0.1103, 0.1475, 0.5154], ["O", "2i", 0.1317, 0.345, 0.2349], ["O", "2i", 0.1318, 0.8452, 0.7348], ["O", "2i", 0.2442, 0.9525, 0.3635], ["O", "2i", 0.2447, 0.4518, 0.8629], ["O", "2i", 0.2551, 0.0494, 0.1371], ["O", "2i", 0.2552, 0.5479, 0.637], ["O", "2i", 0.3667, 0.1546, 0.7648], ["O", "2i", 0.3678, 0.6529, 0.2649], ["O", "2i", 0.3896, 0.3528, 0.4847], ["O", "2i", 0.3895, 0.8528, 0.9837], ["O", "2i", 0.4098, 0.8668, 0.612], ["O", "2i", 0.4113, 0.368, 0.1122]], "relaxed_in": "r²SCAN", "starting_structure": "an ordered model of a disordered alloy, made by putting other elements into a structure from the Materials Project or the Crystallography Open Database and relaxing it with the learned potential PET-OMat"}, "values": {"host_band_gap_eV": 5.58, "stable_charges": [1, 0, -1, -2], "further_charges_may_be_stable": true, "transition_levels": [{"charges": "+1/0", "above_valence_band_eV": 1.16, "below_conduction_band_eV": 4.43}, {"charges": "0/-1", "above_valence_band_eV": 1.28, "below_conduction_band_eV": 4.31}, {"charges": "-1/-2", "above_valence_band_eV": 3.78, "below_conduction_band_eV": 1.81}], "formation_energy_with_fermi_level_at_valence_band_top_eV": {"+1": 0.82, "0": 1.98, "-1": 3.25, "-2": 7.04}, "formation_energy_with_fermi_level_in_mid_gap_eV": 0.46, "growth_for_these_energies": {"favours_the_defect": "most", "chemical_potentials_from_elements_at_0_K_eV": {"Fe": -2.57, "Hf": -9.21}, "in_equilibrium_with": ["O₂ gas at 1000 K and 1 bar", "solid HfO₂ from the Materials Project", "solid Fe₂O₃ from the Materials Project"]}, "unpaired_electrons": {"+1": 3, "0": 4, "-1": 5, "-2": 4}, "capture_of_a_carrier": {"charge_before": -2, "captures": "hole", "zero_phonon_line_eV": 3.78, "relaxation_energy_eV": 0.82, "mean_phonon_energy_meV": 71, "huang_rhys_factor": 11.5, "classical_barrier_to_nonradiative_capture_eV": 2.69, "emission_peak_if_radiative_eV": 2.96, "emission_width_at_300_K_eV": 0.6}}, "ground_state": {"method": "r²SCAN", "program": "our DFT code", "energy_above_hull_meV_per_atom": 0, "magnetic_order": "none"}, "notes_on_the_results": {"notes": ["Charges from +2 to −4 were calculated, in a supercell of 96 atoms whose images lie 10.2 Å apart. There, at one mean-value k-point, away from Γ, VASP relaxed 40 defect structures with PBEsol, and then, with r²SCAN, the best at each charge that the defect held. A relaxation stops, often at its first step in the second functional, once it is predicted to gain under 4 meV more in the first or 8 meV in the second, and that gain is counted. One that runs out of steps may have up to 50 meV left. The size correction (after Kumagai and Oba) uses a static permittivity of 15 to 20 by axis. Of three sites it is on the one that is lowest at a charge of −2, by 0.00 and 0.04 eV in PBEsol. Its other charges were started only there, and on another site its levels may differ. Of the seven sites that Hf has, only three were calculated.", "Aligned by the mean electrostatic potential, HSE06's valence-band top lies 0.69 eV below r²SCAN's, and its conduction-band bottom 0.43 eV above r²SCAN's, whose gap is 4.46 eV with the supercell's settings. These values leave out spin–orbit coupling, which hardly changes the ground state's gap. Unless it is said below, a deep level stays put while those edges move, so its depth changes by that edge's shift.", "The formation energies and levels are from single points in our DFT code with r²SCAN, at the same k-point, on the structures that VASP relaxed: the perfect cell's and the defect's at charges of +2, +1, 0, −1, −2 and −3. The elements' energies are our DFT code's too, as the chemical potentials are. The structures, the spins, the orbitals that decide which states count and the relaxation that follows a capture are VASP's. So are r²SCAN's own gap and band edges above, and the energy by which the perfect crystal traps a carrier, which therefore compares only roughly with the energies here. Any other structure's energy is VASP's, plus the two codes' difference at the nearest of those charges.", "At a charge of −2, with four unpaired electrons and 93% of the atoms' spin on one Fe, it has 7 O at 2.07 to 2.45 Å, where Hf had 7 O at 2.04 to 2.24 Å. At a charge of −3, with three unpaired electrons and 85% of the atoms' spin on one Fe, it has 7 O at 2.10 to 2.41 Å, where Hf had 7 O at 2.04 to 2.24 Å. At a charge of −1, with five unpaired electrons and 85% of the atoms' spin on one Fe, it has 7 O at 1.94 to 2.44 Å, where Hf had 7 O at 2.04 to 2.24 Å. At a charge of 0, with four unpaired electrons and 87% of the atoms' spin on one Fe, it has 5 O at 1.79 to 2.12 Å, where Hf had 7 O at 2.04 to 2.24 Å (of which 2 O are now 2.45 to 2.77 Å away), and lies 0.3 Å off the site. At a charge of +1, with three unpaired electrons and 86% of the atoms' spin on one Fe, it has 6 O at 1.79 to 2.06 Å, where Hf had 7 O at 2.04 to 2.24 Å (of which 1 O is now 2.89 Å away), and lies 0.3 Å off the site.", "At a charge of −2 the defect can capture a hole from the valence-band top, which frees 3.78 eV. The atoms then move, by 1.6 amu^½ Å in mass-weighted distance, and give 0.82 eV to phonons, so the emission peaks at 2.96 eV. Of that relaxation, 0.29 eV is the correction for the cell's size, mostly for the ions' polarisation beyond it. The motion and its forces are only those within the cell. By the forces that set off that motion, the phonons' mean energy is 71 meV, and so the Huang–Rhys factor is 11. That makes the band 0.57 eV wide at half its height in the cold, and 0.60 eV at 300 K. The two states' parabolas cross 2.7 eV up, which is the classical barrier to capture without light. Any error in HSE06's gap passes into these energies. Stiff modes rule the phonons' mean energy, so the Huang–Rhys factor is a lower bound. This isn't the light of a transition within Fe's own d or f shells, which wasn't calculated. The hole is taken from its band's edge, though by this method it first traps itself in this crystal, by 0.40 eV, which would lower the zero-phonon line by as much. In our tests in GaN, this method's emission peaks were 0.15 to 0.9 eV too low.", "Where Fe has a partly filled d or f shell, its levels are less sure, since r²SCAN misplaces such a shell. At a charge of +2 a state with two unpaired electrons lay lowest in PBEsol, but had some of its charge in a band. So the one that was kept, with no unpaired electrons, may be an excited state, and that charge more stable than it seems.", "At a charge of −3, but for the move of the conduction-band bottom to HSE06's, electrons are bound hardly more deeply than in the perfect crystal, if at all, and may lie on the host. So that charge isn't counted. Whether a charge more negative than −2 is stable isn't known, since that turns on an energy that this method can't give.", "These numbers aren't settled, and are only for information. With the Fermi level at the valence-band top, the formation energy came out at 12.59 eV at a charge of −3. Counted from the valence-band top, the runs put the level (−2/−3) at 5.56 eV.", "With the Fermi level at the valence-band top, the formation energy is 2.23 eV at a charge of +2. By these runs that charge is never stable, and in a larger cell the defect may not keep it.", "O₂ is taken as no richer than at 1000 K and 1 bar, and all else is at 0 K. With the Fermi level less than 2.33 eV below the conduction-band bottom its energy is below zero, so it would form until it had pushed the Fermi level back.", "The charge 0 is stable by only 0.06 eV, which is within this method's error, so it may not be stable at all. Only the nearest neighbours are listed, so longer bonds may be left out. HSE06 often makes so wide a gap too narrow, by a few tenths of an eV or, in the widest, by over 2 eV, so levels may lie further from one edge or both than is given, and one just inside the true gap may be missed. The edges' error also passes into the formation energies of charged states, and of those with a shallow or localised carrier."]}, "run_times": {"this_property": ["Our DFT code, r²SCAN single point, 8 runs: from 46 s (48 atoms, 3×3×3 k-mesh) to 4.5 min (96 atoms, 1 k-point, spin-polarised, charged cell) on 4 vCPUs (Intel Xeon), summing to 19 min.", "Our DFT code, HSE06 single point with band energies (48 atoms, 12 k-points, bands at 3 k-points): 4.9 min on 32 vCPUs (AMD EPYC).", "Our DFT code, r²SCAN single point with band energies (48 atoms, 36 k-points, bands at 4 k-points): 65 s on 4 vCPUs (Intel Xeon 6975P-C).", "Our DFT code, r²SCAN DFPT Γ-point phonons, permittivity and Born charges with their ground state (48 atoms, 3×3×3 k-mesh, further k-points of its own for the field's response): 13 s on one H100 GPU.", "pydefect, finite-size charge corrections, 44 runs: 2 to 3 s each on 4 vCPUs, summing to 98 s.", "Its runs, timed or not, include those on the perfect crystal, and any on an element, but not those behind its hull of competing phases."]}}